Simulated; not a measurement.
{"fragment": "MoO2Cl2", "formula": "MoO2Cl2", "covered_by": "Al*, 16 in the cell, or 14.3 a nm²", "face": "Mo(110)", "about": "Part of a network of reactions for the thermal atomic layer deposition of Mo on itself. The slab was cut from the crystal at rev-vdW-DF2's lattice (a = 3.149 Å), and is 6.7 Å thick, with its lowest 50% of atoms held. In rev-vdW-DF2's tests of this slab with Cl, CO and an adatom, a finer k-mesh than the energies' moved an energy of adsorption by up to 0.03 eV (1.5%), a wider cell (where the site was the same) by 0.02 eV (0.8%), and more held layers by 0.02 eV (0.9%), where the percentages are of those energies' mean size. ", "method": "Plane-wave PAW DFT in our DFT code. rev-vdW-DF2 made the structures and vibrations, from starts that learned potentials proposed, and r²SCAN+rVV10, optB88-vdW and RPBE are single points on those structures. optB88-vdW is close kin to rev-vdW-DF2, so their agreement shows little. RPBE has no dispersion, so it binds large fragments too weakly, to the slab and to each other. A star marks what is adsorbed. Energies are electronic, with no zero-point energy unless they say so. PET-MAD ran with D3 dispersion. The slab is Mo64, with its lowest 32 atoms held, in a cell of 1.12 nm² by 25 Å, with a dipole correction. Its k-mesh is 2×2 shifted for structures and 3×3 for energies, which are extrapolated from a Gaussian smearing of 0.2 eV. Each energy had a search for lower electronic states. rev-vdW-DF2's also tested for a magnet, and the other methods have spin only where it found one. In a bond or a structure the slab's atoms are marked (s) and the layer's (l), and z is from the slab's highest atom under the layer alone. Atoms count as bonded within 1.22 times the sum of their covalent radii plus 0.1 Å, and hollows of different stacking aren't told apart. Wavenumbers are with the slab held still, so by the reduced mass the stretch of a bond to one of its atoms is too low, by up to about half where that atom is much the lighter. The layer is held still too, so the stretch of a heavy atom's bond to one of its light atoms can be several times too low. The layer serves as the surface. Its atoms stay near their places in the lowest arrangement found in which all touch the slab, and none of the slab's moves by over about 1.8 Å. Each energy is taken against that layer alone. Whatever the equation names is added to the whole layer. Whether such a layer would form, or last at a process's temperature, isn't tested here.", "the_layer_alone_in_rev-vdW-DF2": {"copies_by_their_bonds": {"Al to 3 Mo": 16}, "contacts_of_bonding_length_between_copies": {"Al–Al": 48}}, "known_errors": ["Against 9 binding energies of H, O and small molecules on Ru, Rh and Ir, derived from measurements, the mean absolute error was 0.33 eV (29% of the mean size) in rev-vdW-DF2, 0.49 (43%) in r²SCAN+rVV10, 0.33 (29%) in optB88-vdW and 0.29 (25%) in RPBE. In rev-vdW-DF2, all of them were too strong. RPBE's error is mostly that of NH₃ and two alkanes, which it binds too weakly or not at all. In rev-vdW-DF2, 7 differences between them of over 0.2 eV (0.61 on average) were 25% off, and 100% had the right sign. So rev-vdW-DF2 missed our pass mark (0.2 eV and 25%, with differences under 50% off and 85% right in sign). Trends between faces are barely tested. No measured case had a halogen, a precursor or a large ligand, or was on Mo or a compound.", "In all 26 whole reactions that were checked against tabulated enthalpies (of metal halides, carbonyls and RuO₄), all four methods put the way from the gaseous precursor to the film too far uphill, by a mean 1.6 to 1.9 eV a molecule (47% to 57% of the mean size). Their spread doesn't show this error, and how it's shared among the steps is unknown.", "That check is of clean faces. Among spectators only two values were checked, water's binding among O on Ru and CO's barrier to burning among O on Rh (with 0.44 of a layer, against the measured 0.5), and the mean absolute error was 0.18 eV (20% of the mean size) in rev-vdW-DF2, 0.33 (37%) in r²SCAN+rVV10, 0.18 (21%) in optB88-vdW and 0.27 (30%) in RPBE. These are too few for a pass.", "A lower arrangement may exist. A fragment that is no step's reactant has seldom had such a start.", "Of 161 random states and tops on covered faces, a search twice as long from another seed found one lower by over 0.1 eV for 29 (18%), by 1.12 eV at most, and only a higher one for 25. It found one for 1 of the 2 that had none.", "In 14 random cases with no spin in the narrower cells, VASP's r²SCAN+rVV10 gave the saddles' heights over their two ends within 0.008 eV of this program's on average (1.0% of their mean size), and 0.04 eV at worst."], "search": "The learned potential PET-MAD relaxed 112 starts, and then 96 changes to the lowest. The starts brought the free molecule down onto the layer, and as that could bond its centre to the surface, 72 more were docked. Another learned potential relaxed the lowest again, with more starts. DFT relaxed 5 of the proposed structures.", "reaction": "MoO2Cl2(g) → MoO2Cl2*", "its_energy_eV": {"covered": {"rev-vdW-DF2": -3.56, "r²SCAN+rVV10": -4.68, "optB88-vdW": -3.78, "RPBE": -1.99, "range": "2.69 eV, 77% of their mean size (1.12 eV without RPBE)", "signs": "agree"}, "clean": {"rev-vdW-DF2": -4.99, "r²SCAN+rVV10": -5.57, "optB88-vdW": -4.94, "RPBE": -2.88}}, "rise_from_the_clean_face_eV": {"rev-vdW-DF2": 1.43, "r²SCAN+rVV10": 0.89, "optB88-vdW": 1.16, "RPBE": 0.89, "range": "0.54 eV, 49% of their mean size (0.54 eV without RPBE)", "signs": "agree"}, "in_rev-vdW-DF2": {"bonded": "Mo to 4 Al; Cl to 1 Al (×2); O to 2 Al (×2)", "bonded_on_the_clean_face": "Mo to 4 Mo; Cl to 3 Mo; Cl to 2 Mo; O to 3 Mo; O to 2 Mo", "bonds_to_the_slab_Å": {"Mo1–Al(l)": [2.49, 2.97, 3.16, 3.27], "Cl2–Al(l)": [2.42], "Cl3–Al(l)": [2.4], "O4–Al(l)": [1.81, 1.89], "O5–Al(l)": [1.81, 1.91]}, "own_bonds_Å": {"Mo1–Cl2": 2.52, "Mo1–Cl3": 2.53, "Mo1–O4": 2.06, "Mo1–O5": 2.08}, "bader_charge_e": -3.82, "bader_charges_e": {"Mo1": 0.81, "Cl2": -0.76, "Cl3": -0.75, "O4": -1.56, "O5": -1.56}, "work_function_eV": {"the_layer_alone": 4.59, "with_it": 4.62}, "moment_of_the_cell_μB": 2.81, "structure_Å": "Mo1 0.00 0.00 4.27; Cl2 -2.47 -0.34 4.62; Cl3 0.35 -2.50 4.52; O4 1.91 0.32 3.57; O5 -0.03 1.96 3.57; Al(l) 2.43 -0.73 2.20; Al(l) 1.52 1.81 2.47; Al(l) -1.19 2.06 2.19; Al(l) -0.42 -0.59 1.88; Al(l) -3.04 -0.84 2.33; Al(l) 0.64 -3.13 2.23"}, "doubts": ["Some of these results are doubtful; see the notes after them."], "notes_on_the_results": {"doubts": ["On PET-MAD 32 of 112 starts of MoO2Cl2* broke up, so it may split as it lands. Its state is only the lowest that stayed whole.", "On PET-MAD 51 of 64 starts of MoO2Cl2* on the clean face broke up, so it may split as it lands. Its state is only the lowest that stayed whole."]}, "run_times": ["a search for a fragment's layers with the learned potential PET-MAD (82 atoms): 610 s on 16 vCPUs (AMD EPYC).", "anneals by molecular dynamics, and relaxations with a learned potential, and not DFT (80 atoms): 119 s on one shared H100.", "relaxations with a learned potential, and not DFT, 2 runs (80 to 85 atoms): 1 to 25 s each on one shared H100.", "rev-vdW-DF2 relaxation of a slab in our DFT code, 8 runs (80 to 85 atoms): 33 to 889 s each on 16 vCPUs (AMD EPYC, Intel Xeon).", "rev-vdW-DF2 single point on a slab in our DFT code, with a search for lower electronic states, 5 runs (80 to 85 atoms): 21 to 315 s each on 16 vCPUs (AMD EPYC).", "a search for a fragment's poses with the learned potential PET-MAD (85 atoms): 878 s on 16 vCPUs (AMD EPYC).", "r²SCAN+rVV10 single point on a slab in our DFT code, with a search for lower electronic states, 2 runs (80 to 85 atoms): 193 to 532 s each on 16 vCPUs (AMD EPYC).", "optB88-vdW single point on a slab in our DFT code, with a search for lower electronic states, 2 runs (80 to 85 atoms): 53 to 619 s each on 16 vCPUs (AMD EPYC, Intel Xeon).", "RPBE single point on a slab in our DFT code, with a search for lower electronic states, 2 runs (80 to 85 atoms): 50 to 196 s each on 16 vCPUs (AMD EPYC, Intel Xeon).", "rev-vdW-DF2 force constants of an adsorbate by finite differences in our DFT code (85 atoms): 758 s on 16 vCPUs (AMD EPYC)."]}